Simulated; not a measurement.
{"formula": "LiBiB2O5", "space_group": "C2/c", "property": "spin–orbit splittings at the band edges", "method": {"name": "r²SCAN with spin–orbit coupling", "program": "dft", "known_error": "In our tests on 11 semiconductors with no atom heavier than tellurium, r²SCAN's split-off energies were typically 5% under the measured ones (in Carrier and Wei, arXiv:cond-mat/0403409), while its gaps are usually too narrow, and its spin splittings have had only one test against measurement (Sakano et al., arXiv:1205.3005)."}, "notes": ["The bands, and so the gap, were made self-consistent with spin–orbit coupling, with no atom moved.", "The crystal has an inversion, which with time reversal keeps every level twofold, so no band's spins are split.", "Coordinates of k are in the reciprocal axes of the conventional cell.", "The remaining notes are on the crystal's structure and ground state.", "With spin–orbit coupling a gap in r²SCAN is usually too narrow, so it needn't be nearer the real one than the gap without."], "caution": "The crystal's structure or ground state is in some doubt; see the notes after the results.", "structure": {"cell": {"a": 7.492, "b": 9.655, "c": 6.361, "beta": 111.02}, "sites": [["Li", "4e", 0, 0.0887, 0.25], ["Bi", "4e", 0, 0.7568, 0.25], ["B", "8f", 0.1581, 0.3741, 0.2384], ["O", "4e", 0, 0.4466, 0.25], ["O", "8f", 0.1369, 0.2427, 0.1512], ["O", "8f", 0.1648, 0.0672, 0.691]], "relaxed_in": "r²SCAN", "starting_structure": "a calculated one from the Alexandria database"}, "values": {"r²SCAN_gap_without_the_coupling_eV": 3.99, "r²SCAN_gap_with_the_coupling_eV": 3.55, "valence_top_at": "near k = (0.22, 0.99, −0.12)", "conduction_bottom_at": "zone-boundary point k = (0.5, 0.5, −0.5)", "valence_spin_splitting_meV": 0, "valence_spin_splitting_coefficient_α_eV_Å": 0, "conduction_spin_splitting_meV": 0, "conduction_spin_splitting_coefficient_α_eV_Å": 0}, "ground_state": {"method": "r²SCAN", "program": "dft", "energy_above_hull_meV_per_atom": 53, "magnetic_order": "none"}, "notes_on_the_results": {"notes": ["Without the coupling, neither edge is a threefold level that lies clear of the other bands, so no split-off energy is given.", "The remaining notes are on the crystal's structure and ground state.", "Another structure of this formula, one from the Materials Project in space group P2_1/c, lies 9 meV per atom below the crystal.", "Without spin–orbit coupling, a wide gap in r²SCAN of an oxide of Bi is typically within about 10% of the measured edge of absorption."]}, "run_times": {"this_property": ["r²SCAN+SOC single point with band energies (18 atoms, 45 k-points, with a search for the band edges over many further k-points): 11 s on 16 vCPUs (Intel Xeon)."]}}